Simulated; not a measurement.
{"material": "A free film of monoclinic (P2₁/c) HfO2 with (001) faces, 6 layers of cations thick, in a 2×1 cell, at its crystal's own lattice, bare, doped with 1 × (2 Dy for Hf and 1 O vacancy) in the cell", "series": ["A free film of HfO2, 6 layers of cations thick, with 4 in each, at its crystal's own lattice, doped with 1 × (2 Dy for Hf and 1 O vacancy) in the cell. What changes is the phase and its face.", "A free film of monoclinic (P2₁/c) HfO2 with (001) faces, 6 layers of cations thick, in a 2×1 cell, at its crystal's own lattice, bare, doped with 1 × (a dopant's neutral group) in the cell. What changes is the dopant.", "A free film of a compound in the phase monoclinic (P2₁/c) with (001) faces, 6 layers of cations thick, in a 2×1 cell, at its crystal's own lattice, bare, doped with 1 × (2 Dy for the host's cation and 1 O vacancy) in the cell. What changes is the compound."], "method": "Plane-wave PAW DFT in VASP 6.6.1, with static nuclei and a 600 eV cutoff, on a neutral periodic film of Hf22Dy2O47 with 14 Å of vacuum and a dipole correction. It was cut from the crystal's r²SCAN+rVV10 structure (indexed on a cell of 5.087, 5.183 and 5.249 Å at 90.0°, 99.3° and 90.0°), with a face of 10.174 × 5.183 Å at 90.0°. The 4f shell of Dy is held in the core. Energies are on a 1×2 k-mesh that is shifted off Γ. Levels are on a 1×2 one with Γ, which can miss a band's edge, and so are HSE06's energies, as differences from r²SCAN+rVV10's. One-shot HSE06 is HSE06's energy and levels on r²SCAN+rVV10's orbitals, without self-consistency. There is no vibrational energy, substrate or electrode. The cell has 24 cation sites, 4 in each layer, so the dopants aren't dilute. At each depth the learned potential PET-MAD, with an electrostatic term of ours, searched their sites and surroundings, from the undoped film's r²SCAN+rVV10 structure. The dopants stay in the named layers of cations, or for an anion beside them, and anything that only balances their charge may lie about a layer further. The middle is only 2 layers under a face's, so it isn't the bulk. It is both central layers, which dopants may share, so the sign of the vacuum's step there can depend on which the search took. r²SCAN+rVV10 relaxed the lowest few, with every atom free and steps from PET-MAD, and the other functionals' values are single points on the lowest that keeps the phase, or failing that the lowest. For the solution energy the undoped film takes up 2 cations of bixbyite Dy2O3 and gives off 2 cations of monoclinic HfO2. By our own mark, a doped film keeps its phase if the bonds of the half of its cations that lie furthest from the dopants are, as vectors, within 0.16 Å of the undoped film's on average.", "known_errors": ["r²SCAN+rVV10's segregation energies, against 4 estimated from annealed surfaces (Y in ZrO2 and Al2O3, Ca in MgO and Mg in Al2O3): 143% off on average (our mark is 50%), and 3 are too large in size; 4 of 4 have the right sign. This missed our marks. Their trends across dopants, and the solution energies, are unchecked.", "The crystals' ionisation energies in HSE06, one-shot or self-consistent, against 9 from photoemission on oxides and GaN: 7% off on average (our mark is 10%), and 3 are too large in size; the changes between them are 71% off (mark 50%), and 24 of 27 go the right way. This missed our marks.", "A search with twice the effort, from another seed, found a lower form, by over 0.05 eV a cell, in 3 of 35 of the dopants' depths that keep their phase. The largest gain was 1.05 eV a cell, or 70% of their mean solution energy.", "In PBEsol, Quantum ESPRESSO's energies for each area differ from VASP's by 1.1% on average, in 82 of our bare films.", "On average over the 348 of our bare HfO2 films that had both, one-shot HSE06 differs from self-consistent HSE06 by 0.3% in the energy for each area, +0.05 eV (+0.6%) in the ionisation energy and +0.13 eV (+2.5%) in the gap.", "Another code, our DFT code, with its own PAW files, puts the polar, antipolar and tetragonal crystals' r²SCAN+rVV10 energies over the monoclinic's within 2.1 meV per cation of VASP's, and within 3.5%.", "A dopant's own empty level may be further off. One-shot gaps are wider than self-consistent ones by 10% in TiO2, 32% in CeO2, and within 5% of them in our other compounds that had both.", "A doped film often has several nearly tied forms, and which is lowest can change the vacuum's step by 1 eV, or as much as its whole size."], "doubts": ["Some of these results are doubtful; see the notes after them."], "thickness_at_the_crystal's_density_nm": 1.55, "segregation_energy_eV_per_Dy": {"about": "The film's energy with the dopants there, over that with them in its middle.", "in the top layer": {"r²SCAN+rVV10": -1.122, "r²SCAN": -1.011, "PBEsol": -1.042, "LDA": -1.254, "one-shot HSE06": -0.926, "methods_agree_on_the_sign": "yes"}, "in the second layer": {"r²SCAN+rVV10": -0.969, "r²SCAN": -0.956, "PBEsol": -0.961, "LDA": -0.99, "one-shot HSE06": -0.968, "methods_agree_on_the_sign": "yes"}}, "about_the_edges": "Against the vacuum beside each face. The film's own edges are its last filled and first empty levels, wherever in the film they lie.", "the_undoped_film's_own_edges_eV": {"r²SCAN+rVV10": {"top": {"ionisation_energy": 7.4, "electron_affinity": 3.22}, "bottom": {"ionisation_energy": 7.4, "electron_affinity": 3.22}, "gap": 4.18}, "one-shot HSE06": {"top": {"ionisation_energy": 8.17, "electron_affinity": 2.78}, "bottom": {"ionisation_energy": 8.17, "electron_affinity": 2.78}, "gap": 5.39}}, "about_the_sites": "Coordinations are Hoppe's effective ones, with their weighted bond lengths, and charges are Bader's. A vacancy's place is the undoped film's O site that is left over when the others are paired with the doped film's anions. Those often move so that two or more sites share the vacancy, and another of them, a few Å away, could then as well have been given.", "with_the_dopants": {"in the top layer": {"search": "PET-MAD relaxed 806 starts, of which 0 left the phase, and r²SCAN+rVV10 relaxed 3. Of PET-MAD's starts, 10 came from the forms that like dopants or hosts take. The others ended +0.10 and +0.15 eV from this one.", "r²SCAN+rVV10_change_in_the_bonds_far_from_them_A": 0.02, "that_change_in_each_layer_from_the_top_A": [0.68, 0.17, 0.07, 0.03, 0.02, 0.01], "solution_energy_eV_per_Dy": {"r²SCAN+rVV10": -0.295, "r²SCAN": -0.192, "PBEsol": -0.272, "LDA": -0.479, "one-shot HSE06": -0.14, "methods_agree_on_the_sign": "yes"}, "change_from_the_undoped_film_in_the_top's_vacuum_over_the_bottom's_eV": {"PBEsol": -0.63, "LDA": -0.63}, "the_film's_own_edges_eV": {"r²SCAN+rVV10": {"top": {"ionisation_energy": 6.69, "electron_affinity": 2.67}, "bottom": {"ionisation_energy": 7.33, "electron_affinity": 3.32}, "gap": 4.02}, "one-shot HSE06": {"top": {"ionisation_energy": 7.46, "electron_affinity": 2.43}, "bottom": {"ionisation_energy": 8.1, "electron_affinity": 3.08}, "gap": 5.02}}, "r²SCAN+rVV10_sites": [{"what": "Dy", "depth_under_the_top_layer_A": -0.01, "coordination": 4.4, "bond_A": 2.182, "bader_charge_e": 2.09}, {"what": "Dy", "depth_under_the_top_layer_A": 0.38, "distances_to_those_before_A": [4.12], "coordination": 5.0, "bond_A": 2.243, "bader_charge_e": 2.07}, {"what": "O vacancy", "depth_under_the_top_layer_A": -1.19, "distances_to_those_before_A": [2.26, 3.05]}]}, "in the second layer": {"search": "PET-MAD relaxed 856 starts, of which 0 left the phase, and r²SCAN+rVV10 relaxed 6. Of PET-MAD's starts, 33 came from the forms that like dopants or hosts take. The others ended +1.25, +1.62, +1.63, +1.63 and +1.64 eV from this one.", "r²SCAN+rVV10_change_in_the_bonds_far_from_them_A": 0.04, "that_change_in_each_layer_from_the_top_A": [0.92, 0.5, 0.13, 0.06, 0.04, 0.02], "solution_energy_eV_per_Dy": {"r²SCAN+rVV10": -0.143, "r²SCAN": -0.137, "PBEsol": -0.19, "LDA": -0.216, "one-shot HSE06": -0.181, "methods_agree_on_the_sign": "yes"}, "change_from_the_undoped_film_in_the_top's_vacuum_over_the_bottom's_eV": {"r²SCAN+rVV10": 0.0, "r²SCAN": 0.01, "PBEsol": 0.0, "LDA": 0.01}, "the_film's_own_edges_eV": {"r²SCAN+rVV10": {"top": {"ionisation_energy": 7.42, "electron_affinity": 3.24}, "bottom": {"ionisation_energy": 7.41, "electron_affinity": 3.23}, "gap": 4.18}, "one-shot HSE06": {"top": {"ionisation_energy": 8.19, "electron_affinity": 2.8}, "bottom": {"ionisation_energy": 8.18, "electron_affinity": 2.79}, "gap": 5.39}}, "r²SCAN+rVV10_sites": [{"what": "Dy", "depth_under_the_top_layer_A": 2.41, "coordination": 5.6, "bond_A": 2.253, "bader_charge_e": 2.1}, {"what": "Dy", "depth_under_the_top_layer_A": 2.31, "distances_to_those_before_A": [4.78], "coordination": 6.3, "bond_A": 2.299, "bader_charge_e": 2.17}, {"what": "O vacancy", "depth_under_the_top_layer_A": -0.98, "distances_to_those_before_A": [3.78, 4.74]}]}, "in the middle": {"search": "PET-MAD relaxed 826 starts, of which 126 left the phase, and r²SCAN+rVV10 relaxed 5. Of PET-MAD's starts, 30 came from the forms that like dopants or hosts take. The others ended +0.00, +0.01, +0.09 and +0.11 eV from this one.", "r²SCAN+rVV10_change_in_the_bonds_far_from_them_A": 0.08, "that_change_in_each_layer_from_the_top_A": [0.08, 0.14, 0.35, 0.27, 0.08, 0.04], "solution_energy_eV_per_Dy": {"r²SCAN+rVV10": 0.826, "r²SCAN": 0.819, "PBEsol": 0.771, "LDA": 0.775, "one-shot HSE06": 0.786, "methods_agree_on_the_sign": "yes"}, "change_from_the_undoped_film_in_the_top's_vacuum_over_the_bottom's_eV": {"PBEsol": -0.43, "LDA": -0.44}, "the_film's_own_edges_eV": {"r²SCAN+rVV10": {"top": {"ionisation_energy": 6.93, "electron_affinity": 3.33}, "bottom": {"ionisation_energy": 7.41, "electron_affinity": 3.81}, "gap": 3.6}, "one-shot HSE06": {"top": {"ionisation_energy": 7.7, "electron_affinity": 2.91}, "bottom": {"ionisation_energy": 8.18, "electron_affinity": 3.39}, "gap": 4.79}}, "r²SCAN+rVV10_sites": [{"what": "Dy", "depth_under_the_top_layer_A": 8.07, "coordination": 6.5, "bond_A": 2.264, "bader_charge_e": 2.11}, {"what": "Dy", "depth_under_the_top_layer_A": 5.38, "distances_to_those_before_A": [5.95], "coordination": 5.8, "bond_A": 2.236, "bader_charge_e": 2.1}, {"what": "O vacancy", "depth_under_the_top_layer_A": 5.85, "distances_to_those_before_A": [4.2, 2.07]}]}}, "r²SCAN+rVV10_structure_with_the_dopants_in_the_top_layer": {"cell_A": [[10.174, 0.0, 0.0], [0.0, 5.183, 0.0], [0.0, 0.0, 29.3]], "fractional_positions": {"O": "0.7025 0.6700 0.7608; 0.9306 0.1731 0.7505; 0.5733 0.1255 0.7404; 0.4112 0.6102 0.7138; 0.9076 0.7181 0.6978; 0.2260 0.2540 0.6819; 0.7368 0.2588 0.6763; 0.1920 0.7687 0.6728; 0.6739 0.7650 0.6695; 0.4920 0.3001 0.6541; 0.9931 0.3157 0.6495; 0.4446 0.8418 0.6232; 0.9560 0.8229 0.6106; 0.2691 0.2539 0.5929; 0.7729 0.2671 0.5884; 0.2253 0.7384 0.5836; 0.7228 0.7532 0.5821; 0.5407 0.1766 0.5619; 0.0458 0.1723 0.5598; 0.4915 0.6739 0.5277; 0.9936 0.6725 0.5238; 0.3136 0.2418 0.5039; 0.8139 0.2445 0.5010; 0.2661 0.7590 0.4943; 0.7655 0.7568 0.4931; 0.5841 0.3287 0.4725; 0.0874 0.3316 0.4711; 0.5353 0.8280 0.4363; 0.0357 0.8305 0.4353; 0.3540 0.2638 0.4150; 0.8542 0.2623 0.4134; 0.3080 0.7493 0.4036; 0.8082 0.7498 0.4029; 0.6244 0.1825 0.3839; 0.1263 0.1795 0.3834; 0.5786 0.6799 0.3450; 0.0783 0.6777 0.3448; 0.3878 0.2350 0.3273; 0.8880 0.2356 0.3265; 0.3516 0.7494 0.3102; 0.8518 0.7498 0.3095; 0.6549 0.3018 0.2960; 0.1552 0.3019 0.2960; 0.1224 0.8077 0.2514; 0.6215 0.8079 0.2514; 0.3961 0.2951 0.2397; 0.8959 0.2951 0.2392", "Hf": "0.7811 0.9707 0.7281; 0.5976 0.4821 0.7163; 0.3254 0.5324 0.6414; 0.8357 0.5543 0.6378; 0.1170 0.0379 0.6268; 0.6247 0.0537 0.6234; 0.3742 0.9610 0.5520; 0.8799 0.9618 0.5487; 0.1595 0.4589 0.5359; 0.6611 0.4618 0.5350; 0.4187 0.5451 0.4619; 0.9203 0.5437 0.4601; 0.2028 0.0452 0.4469; 0.7026 0.0466 0.4464; 0.4630 0.9582 0.3715; 0.9638 0.9593 0.3707; 0.2432 0.4598 0.3580; 0.7433 0.4597 0.3575; 0.5068 0.5368 0.2791; 0.0071 0.5359 0.2788; 0.2759 0.0485 0.2707; 0.7757 0.0491 0.2703", "Dy": "0.0537 0.4461 0.7163; 0.3917 0.0164 0.7030"}}, "notes_on_the_results": {"doubts": ["With the host's own atoms put back, the film with the dopants in the second layer relaxes in PET-MAD to 0.92 eV over the undoped film, so its values probably include a lasting rearrangement of the host.", "With the dopants in the second layer, the O vacancy has ended at or partly at the top face, so the values there include its own segregation."]}, "run_times": ["a crystal's r²SCAN+rVV10 relaxation in VASP, with steps from PET-MAD (12 atoms): 473 s on 16 vCPUs (AMD EPYC).", "a search of the faces with the learned potential PET-MAD, 4 runs (36 to 72 atoms): 132 to 349 s each on 16 vCPUs (AMD EPYC, Intel Xeon).", "a film's r²SCAN+rVV10 relaxation in VASP, with steps from PET-MAD, 18 runs (36 to 72 atoms): 575 to 1,910 s each on 16 vCPUs (AMD EPYC, Intel Xeon).", "a search of the dopants' sites with the learned potential PET-MAD, 12 runs (71 atoms): 214 to 728 s each on 32 vCPUs (AMD EPYC, Intel Xeon).", "a search of the dopants' sites with the learned potential PET-MAD, 14 runs (71 atoms): 40 to 114 s each on 8 vCPUs (AMD EPYC, Intel Xeon).", "a film's single points in VASP, in r²SCAN+rVV10, r²SCAN, PBEsol and the LDA, with Bader's charges by critic2, 4 runs (71 to 72 atoms): 1,451 to 1,892 s each on 16 vCPUs (AMD EPYC, Intel Xeon).", "a film's one-shot HSE06 single point in VASP, after one in r²SCAN+rVV10, 4 runs (71 to 72 atoms): 757 to 1,175 s each on 16 vCPUs (AMD EPYC, Intel Xeon).", "a crystal's single points in VASP, in r²SCAN+rVV10, r²SCAN, PBEsol and the LDA, with Bader's charges by critic2 (24 atoms): 471 s on 8 vCPUs (AMD EPYC).", "a crystal's one-shot HSE06 single point in VASP, after one in r²SCAN+rVV10, 2 runs (24 to 40 atoms): 163 to 562 s each on 16 vCPUs (AMD EPYC).", "a crystal's r²SCAN+rVV10 relaxation in VASP, with steps from PET-MAD (40 atoms): 1,267 s on 32 vCPUs (AMD EPYC).", "a crystal's single points in VASP, in r²SCAN+rVV10, r²SCAN, PBEsol and the LDA, with Bader's charges by critic2 (40 atoms): 959 s on 32 vCPUs (AMD EPYC).", "a crystal's single points in VASP, in r²SCAN+rVV10, r²SCAN, PBEsol and the LDA, with Bader's charges by critic2 (12 atoms): 176 s on 16 vCPUs (AMD EPYC).", "a crystal's one-shot HSE06 single point in VASP, after one in r²SCAN+rVV10 (12 atoms): 135 s on 8 vCPUs (AMD EPYC)."]}